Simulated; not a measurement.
{"formula": "BaAl2O4", "space_group": "Ama2", "property": "lattice thermal conductivity", "of": {"temperature_K": 300}, "method": {"name": "the phonons' Boltzmann equation with three-phonon, four-phonon and isotope scattering, and wave-like tunnelling between branches, on forces from r²SCAN", "program": "The DFT code, and phono3py 4.13, with our own scripts for the force constants, the four-phonon rates and the isotopes' scattering", "known_error": "In our test of r²SCAN near 300 K on 7 crystals with such strongly damped phonons, it was typically a factor of 1.4 from the measured value, and mostly too low. Our first tests had four-phonon rates from the quartic constants alone. With this record's method, on r²SCAN's or r²SCAN+rVV10's forces from the DFT code, 68 crystals' conductivities near 300 K lay a median of 12% above their measured values, and missed them by a factor of 1.3 on average. Most of those have no molecular ion."}, "notes": ["The crystal is taken as perfectly ordered, and any mixing of its elements on one kind of site, as in a solid solution, would usually lower the conductivity, and greatly if their masses differ widely.", "The conductivity is a mean over directions, for the perfect lattice as it is at 0 K, whether or not that survives to this temperature.", "The force constants were fitted to the forces in 100 randomly displaced supercells, with Born charges found by perturbation theory with r²SCAN.", "The strongest bonds set the cubic forces' share, which says little of a loosely held atom.", "The carriers' medians are weighted by the heat that each mode carries, and that of the free path needn't be the product of the other two. These medians follow whichever modes still carry the heat, so more scattering can raise them.", "Branches are counted from the lowest at each wavevector.", "The phonons' mesh has 550 wavevectors, and a listed mode's share of the heat is that of all its equivalent wavevectors together. The modes nearest Γ also stand for the longer waves that the mesh misses, so their shares, and those of the lowest frequencies, depend on the mesh.", "Tunnelling between branches is in the conductivity, and is left out of the shares of the heat and of the medians.", "The grains' walls are taken to scatter every phonon. The values by axis within one grain have the bulk crystal's tunnelling.", "An element's sites are numbered in the order in which the structure lists them.", "Wavevectors q are in the reciprocal axes of the conventional cell.", "The remaining notes are on the crystal's structure and ground state.", "The gap in r²SCAN is typically 20 to 30% too narrow, by our tests."], "caution": "Some of these results are doubtful; see the notes after them.", "structure": {"cell": {"a": 8.808, "b": 9.124, "c": 5.172}, "sites": [["Ba", "4b", 0.25, 0.003, 0], ["Al", "8c", 0.0546, 0.3303, 0.0111], ["O", "4a", 0, 0, 0.6385], ["O", "4b", 0.25, 0.3181, 0.066], ["O", "8c", 0.0252, 0.3191, 0.6759]], "relaxed_in": "r²SCAN", "starting_structure": "a calculated one from the Open Quantum Materials Database"}, "values": {"conductivity_W_per_m_K": 2.0, "conductivity_by_axis_W_per_m_K": {"a": 2.9, "b": 1.7, "c": 1.5}, "isotopically_pure_conductivity_W_per_m_K": 2.0, "conductivity_in_100_nm_grains_W_per_m_K": 2.0, "conductivity_by_axis_within_one_100_nm_grain_W_per_m_K": {"a": 2.8, "b": 1.6, "c": 1.4}, "frequency_below_which_heat_is_carried_in_100_nm_grains_cm-1": {"50%": 214, "90%": 559}, "percent_of_heat_by_the_lowest_three_branches_in_100_nm_grains": 28, "lattice_thermal_diffusivity_mm2_per_s": 1.0, "isochoric_heat_capacity_MJ_per_m3_K": 1.98, "heat_carriers": {"median_free_path_nm": null, "median_speed_km_per_s": 2.5, "median_lifetime_ps": null, "percent_of_heat_capacity_that_carries_half_the_heat": null}, "frequency_below_which_heat_is_carried_cm-1": {"50%": 202, "90%": 555}, "percent_of_heat_by_frequency_cm-1": {"0 to 100": 37, "100 to 200": 13, "200 to 300": 18, "300 to 400": 13, "400 to 500": 7, "500 to 600": 5, "600 to 700": 5, "over 700": 2}, "percent_of_heat_by_branch": {"1": 7, "2": 18, "3": 7, "4": 2, "5": 2, "6": 1, "7 to 42": 63}, "modes_that_carry_the_most_heat": [{"branch": 3, "at": "q = (1/5, 0, 0)", "equivalent_wavevectors": 2, "frequency_cm-1": 48, "speed_km_per_s": 6.2, "lifetime_ps": null, "percent_of_heat": null}, {"branch": 2, "at": "q = (1/5, 0, 1/11)", "equivalent_wavevectors": 4, "frequency_cm-1": 33, "speed_km_per_s": 3.3, "lifetime_ps": null, "percent_of_heat": null}, {"branch": 2, "at": "q = (1/5, 1/5, 1/11)", "equivalent_wavevectors": 8, "frequency_cm-1": 37, "speed_km_per_s": 3.0, "lifetime_ps": null, "percent_of_heat": null}, {"branch": 2, "at": "q = (0, 1/5, 0)", "equivalent_wavevectors": 2, "frequency_cm-1": 26, "speed_km_per_s": 3.4, "lifetime_ps": null, "percent_of_heat": null}, {"branch": 2, "at": "q = (1/5, 1/5, 0)", "equivalent_wavevectors": 4, "frequency_cm-1": 35, "speed_km_per_s": 3.3, "lifetime_ps": null, "percent_of_heat": null}, {"branch": 2, "at": "q = (0, 1/5, 1/11)", "equivalent_wavevectors": 4, "frequency_cm-1": 32, "speed_km_per_s": 3.2, "lifetime_ps": null, "percent_of_heat": null}, {"branch": 2, "at": "q = (0, 0, 1/11)", "equivalent_wavevectors": 2, "frequency_cm-1": 19, "speed_km_per_s": 3.2, "lifetime_ps": null, "percent_of_heat": null}, {"branch": 3, "at": "q = (0, 0, 1/11)", "equivalent_wavevectors": 2, "frequency_cm-1": 34, "speed_km_per_s": 5.7, "lifetime_ps": null, "percent_of_heat": null}], "heat_capacity_weighted_anharmonic_linewidth_percent_of_frequency": 5.4, "cubic_forces_at_classical_thermal_displacements_percent_of_harmonic": 15, "four_phonon_percent_of_heat_carrying_phonons_scattering": 7, "tunnelling_percent_of_conductivity": 31}, "ground_state": {"method": "r²SCAN", "program": "dft", "energy_above_hull_meV_per_atom": 0, "magnetic_order": "none"}, "notes_on_the_results": {"notes": ["The isotopes' scattering is by Tamura's formula, with each atom's density of modes from our own sum over 23,809 wavevectors, in place of phono3py's widths.", "The four-phonon rates are our own sum of the golden rule. Beside the quartic constants, their amplitude has the cubic ones in second order, which cancel much of the quartic term where stiff bonds swing.", "Resonances, which the three-phonon rates already count, are subtracted from the four-phonon ones, and a rate that then falls below zero is set to zero.", "In a piezoelectric crystal single modes' lifetimes are sensitive to the dynamical quadrupoles, which are left out. So the listed modes have no lifetimes or shares of the heat, and only the speed is given for the carriers.", "The conductivity would be 7% higher without four-phonon scattering, and 1% lower in the relaxation-time approximation.", "Our own correction for the longest sound waves, which phono3py's mesh samples poorly, gives 4% of the conductivity.", "Tunnelling isn't calculated again for the mean values without four-phonon scattering, with one isotope of each element and in grains, but is held at 0.63 W/(m K).", "By the fitted force constants, the lowest optical mode at Γ is 37 cm⁻¹, with 99% of its kinetic energy on O (37% on O1 and 33% on O2); and the lowest mode of the waves that double the cell, at q = (1/2, 1/2, 1/2), is 25 cm⁻¹, with 56% of its kinetic energy on O (28% on O2 and 20% on O3), 26% on Ba and 17% on Al. Under 40 cm⁻¹ the fit can be off by tens of cm⁻¹, and can hide a weak instability.", "At 300 K its phonons are strongly damped. Heat then also shifts their frequencies, which is left out, and can change the value by a third or more.", "A separate calculation of its harmonic spectrum, by frozen waves, found no imaginary mode at its own wavevectors."]}, "run_times": {"this_property": ["Drawing of randomly displaced supercells: 2 s on 4 vCPUs (Intel Xeon).", "r²SCAN single point, 84 runs: from 6 s (56 atoms, 6 k-points) to 25 s (70 atoms, 6 k-points) on 16 vCPUs, summing to 14 min.", "r²SCAN single point, 20 runs: from 9 s (42 atoms, 6 k-points) to 22 s (70 atoms, 3 k-points) on 4 vCPUs (AMD EPYC), summing to 4.5 min.", "r²SCAN DFPT permittivity and Born charges with their ground state (14 atoms, 48 k-points, further k-points of its own for the field's response): 10 s on 16 vCPUs (AMD EPYC).", "phono3py and our own script, phonon Boltzmann transport with three-phonon scattering and randomly sampled four-phonon processes, after a fit of force constants to given forces (14 atoms, 550 three-phonon q-points): 12 min on 16 vCPUs (AMD EPYC).", "Together these used 7.3 vCPU-hours."]}}